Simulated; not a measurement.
{"formula": "Zr2Rh3Zn2", "space_group": "C2/m", "property": "relaxed structure and formation energy", "method": {"name": "r²SCAN", "program": "dft", "known_error": "On alloys and other crystals with few anions or none in our tests, it missed measured formation enthalpies by 0.05 eV per atom and volumes by 1.5% on average. Its competing phases and elements may have used any of our builds. Put on one zero, their energies agreed within 0.13 meV per atom in nine of ten, but about one magnetic run in fifty ended in another state."}, "notes": ["A learned potential took the relaxation's first steps, and DFT finished it. No distortion of lower symmetry was looked for, except any that an order of spins or orbitals brings, so the crystal may be unstable against one.", "The hull is built from a list of measured and predicted phases of these elements, in the same method. Most of those were relaxed by a learned potential and then loosely by DFT, which in a few left the potential's cell as it was.", "In our tests the cohesive energies of 22 transition metals missed by 0.4 eV per atom on average, and a compound carries its elements' errors in proportion.", "The states at the Fermi level are averaged over about 0.1 eV.", "A label such as Rh1 counts that element's sites, in the structure's order.", "The formation energy is relative to ω-Zr (lower in r²SCAN than its usual form), fcc Rh and hcp Zn.", "Our list of phases has no other structure of this formula, so none was compared."], "structure": {"cell": {"a": 7.894, "b": 4.519, "c": 7.476, "beta": 121.08}, "sites": [["Zr", "4i", 0.2488, 0, 0.8292], ["Rh", "2a", 0, 0, 0], ["Rh", "4i", 0.461, 0, 0.2602], ["Zn", "4i", 0.1987, 0, 0.3985]], "relaxed_in": "r²SCAN", "before_relaxation": {"source": "a calculated one from the Alexandria database", "space_group": "C2/m", "cell": {"a": 7.952, "b": 4.561, "c": 7.514, "beta": 120.71}, "sites": [["Zr", "4i", 0.2505, 0, 0.8306], ["Rh", "2a", 0, 0, 0], ["Rh", "4i", 0.4601, 0, 0.2614], ["Zn", "4i", 0.1952, 0, 0.3988]]}}, "values": {"formation_energy_eV_per_atom": -0.723, "energy_above_hull_meV_per_atom": 76, "cohesive_energy_eV_per_atom": 5.1, "band_gap_eV": 0.0, "states_at_fermi_level_per_eV_per_atom": 0.39, "unenhanced_sommerfeld_coefficient_mJ_per_K2_per_mol_of_atoms": 0.93, "density_g_per_cm3": 9.04, "volume_Å3_per_atom": 16.31, "magnetic_order": "none", "dimensions_of_bonding": 3, "is_polar": false, "nearest_neighbours_Å": {"Rh–Zn": 2.55, "Zr–Rh": 2.67}, "neighbours": {"Zr": "7 Rh at 2.67 to 2.84 Å, 4 Zn (2 at 2.98 and 2 at 3.03 Å) and 3 Zr (2 at 3.40 and 1 at 3.43 Å)", "Rh1": "2 Zn at 2.55 Å (180° apart), 6 Zr at 2.84 Å and 6 Rh (4 at 3.10 and 2 at 3.12 Å)", "Rh2": "4 Zn (1 at 2.58, 1 at 2.75 and 2 at 2.77 Å), 4 Zr (2 at 2.67, 1 at 2.70 and 1 at 2.76 Å) and 4 Rh (2 at 3.10, 1 at 3.12 and 1 at 3.31 Å)", "Zn": "5 Rh at 2.55 to 2.77 Å, 2 Zn at 2.61 Å and 4 Zr (2 at 2.98 and 2 at 3.03 Å)"}, "lowest_mixture_of_other_formulas": [{"formula": "ZrRh2Zn", "space_group": "Fm-3m", "share_of_atoms": 0.571, "formation_energy_eV_per_atom": -0.848, "structure_is_from": "the Materials Project"}, {"formula": "ZrRhZn", "space_group": "Cmcm", "share_of_atoms": 0.429, "formation_energy_eV_per_atom": -0.735, "structure_is_from": "Alexandria"}], "energy_above_that_mixture_meV_per_atom": 76}, "notes_on_the_results": {"notes": ["No lower state came from starting with parallel or opposed spins."]}, "run_times": {"relaxation_and_ground_state": ["The learned potential PET-MAD, first guess at the structure, which DFT may not use (7 atoms): 13 s on 4 vCPUs (Intel Xeon).", "r²SCAN single point, 10 runs (7 atoms): from 7 s (75 k-points, spin-polarised) to 27 s (768 k-points) on 4 vCPUs, summing to 2.4 min.", "r²SCAN single point, 5 runs (14 atoms, spin-polarised, light settings): from 10 s (144 k-points) to 16 s (160 k-points) on 16 vCPUs (AMD EPYC), summing to 60 s.", "r²SCAN relaxation, 2 runs (7 atoms): 9 s (320 k-points, 6 steps) and 12 s (768 k-points, 4 steps) on 16 vCPUs (AMD EPYC).", "r²SCAN single point with band energies (7 atoms, 405 k-points, bands at 516 k-points): 11 s on 16 vCPUs (AMD EPYC).", "Together these used 35 vCPU-minutes."]}}